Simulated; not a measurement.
{"formula": "K2NaLaF6", "space_group": "P2_1/c", "property": "band gap", "method": {"name": "HSE06, without phonons or spin–orbit coupling, but for the values that name the coupling", "program": "dft"}, "structure": {"cell": {"a": 6.224, "b": 6.39, "c": 10.675, "beta": 124.02}, "sites": [["K", "4e", 0.2257, 0.0527, 0.746], ["Na", "2a", 0, 0, 0], ["La", "2d", 0.5, 0, 0.5], ["F", "4e", 0.1498, 0.2055, 0.4462], ["F", "4e", 0.234, 0.7096, 0.4398], ["F", "4e", 0.3561, 0.0437, 0.2485]], "relaxed_in": "r²SCAN", "starting_structure": "a calculated one from the Alexandria database"}, "values": {"band_gap_eV": 8.62, "gap_type": "direct", "valence_top_at": "Γ", "conduction_bottom_at": "Γ", "least_direct_gap_eV": 8.62, "band_gap_with_spin_orbit_eV": 8.59}, "ground_state": {"method": "r²SCAN", "program": "dft", "energy_above_hull_meV_per_atom": 76, "band_gap_eV": 7.34, "magnetic_order": "none"}, "notes_on_the_results": {"notes": ["The gap with spin–orbit coupling is HSE06's, less the 0.03 eV that the coupling takes from the gap in r²SCAN on this structure."], "on_the_method": {"known_error": "In our tests on 19 halides to which it gave over 6 eV, HSE06 was 2 eV narrower than the measured gap on average."}}, "run_times": {"this_property": ["HSE06 single point with band energies (20 atoms, 18 k-points, bands at 8 k-points): 20 s on 16 vCPUs (Intel Xeon).", "r²SCAN+SOC single point with band energies (20 atoms, 36 k-points, with a search for the band edges over many further k-points): 26 s on 16 vCPUs (Intel Xeon).", "Together these used 12 vCPU-minutes.", "Of these, the runs added for a study of the band edges with spin–orbit coupling (methods run: r²SCAN+SOC) used 6.9 vCPU-minutes.", "A calculation may also rest on runs that weren't added for it."]}}